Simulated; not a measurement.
{"formula": "Bi4O3(BO3)2", "space_group": "P2_1/c", "property": "the electronic and static permittivities, Born charges and optical vibrations at Γ", "method": {"name": "the dielectric response, starting from the crystal as relaxed in HSEsol", "program": "our DFT code", "run_in": "HSEsol", "by_quantity": ["birefringence: HSEsol, of the electrons alone, at long wavelengths; in size", "refractive index: HSEsol, of the electrons alone, at long wavelengths"], "in_general": "Perturbation theory gives the electronic permittivity and, except in most magnets, the Born charges. Where it can't take the ground state's functional, another stands in. Harmonic vibrations give the ions' part. Against measurements, r²SCAN's electronic permittivity was typically 5% off (HSE06's 2%), at worst 31% high or 66% low, and the top frequency 3%. Across 120 crystals, r²SCAN's static permittivity was typically 4% off below 20, and 21% above. Our DFT code gives the electrons' response and force constants. A repeat uses VASP. Our own scripts take slopes where runs give only forces or Berry phases, impose symmetry and sum rules, find the modes, and apply Gonze and Lee's formulas.", "caveats": ["Our DFT code calculated the response to a field and the vibrations at Γ by perturbation theory in HSEsol, for the relaxed crystal. The force constants come from a coarser k-mesh than usual, and are corrected by the change that r²SCAN shows between the two. The field's k-mesh was a little too coarse. So the response is corrected by two thirds of the change that r²SCAN shows from that mesh to a converged one, since HSE06's electronic permittivity changed by about that share in our tests.", "Those differ slightly, which adds to the error of any difference between the runs, and can by itself fail a check."]}, "values": {"electronic_permittivity": 4.78, "static_permittivity": 48.4, "refractive_index": 2.187, "birefringence": 0.039, "lowest_optical_vibration_at_Γ_in_cm⁻¹": 38, "highest_vibration_at_Γ_without_the_longitudinal_shift_in_cm⁻¹": 1368, "highest_vibration_at_Γ_with_the_longitudinal_shift_in_cm⁻¹": 1371}, "structure": {"cell": {"a": 11.041, "b": 6.563, "c": 10.982, "beta": 91}, "sites": [["Bi", "4e", 0.0039, 0.0767, 0.1582], ["Bi", "4e", 0.1563, 0.5633, 0.0203], ["Bi", "4e", 0.3048, 0.0483, 0.99], ["Bi", "4e", 0.492, 0.0171, 0.3472], ["B", "4e", 0.2512, 0.2331, 0.7655], ["B", "4e", 0.2755, 0.74, 0.2454], ["O", "4e", -0.0004, 0.604, 0.8953], ["O", "4e", 0.1164, 0.5999, 0.5039], ["O", "4e", 0.1587, 0.6773, 0.2202], ["O", "4e", 0.1777, 0.2285, 0.8665], ["O", "4e", 0.2118, 0.1863, 0.1574], ["O", "4e", 0.313, 0.7151, 0.8611], ["O", "4e", 0.3525, 0.7473, 0.6477], ["O", "4e", 0.3645, 0.1553, 0.783], ["O", "4e", 0.4211, 0.1544, 0.5134]], "relaxed_in": "HSEsol", "starting_structure": "a measured one from the Crystallography Open Database"}, "notes_on_the_results": {"notes": ["Our DFT code calculated the response to a field and the vibrations at Γ by perturbation theory in HSEsol, for the relaxed crystal. The force constants come from a coarser k-mesh than usual, and are corrected by the change that r²SCAN shows between the two. The field's k-mesh was a little too coarse. So the response is corrected by two thirds of the change that r²SCAN shows from that mesh to a converged one, since HSE06's electronic permittivity changed by about that share in our tests. Uncorrected, its mean is 4.72.", "Electronic permittivity ε∞, with the ions held: 4.68 along b, and from 4.81 to 4.85 in the plane of a and c, with a mean of 4.78. Well below the gap and above the vibrations, the mean gives a refractive index of 2.187, and the birefringence is 0.039.", "Born charges in e, as means over directions, with their range over an element's sites: Bi +4.42 to +4.77, B +2.24 to +2.26, O −2.78 to −2.34.", "Static permittivity, with the ions free and the cell held: 88.9 along b, and from 18.0 to 38.1 in the plane of a and c, with a mean of 48.4. Of the 43.6 that the ions add to the mean, 15.0 comes from the vibration at 45 cm⁻¹ (kinetic energy 71% Bi and 26% O), 6.01 from that at 53 cm⁻¹ (82% Bi and 16% O) and 4.25 from that at 142 cm⁻¹ (69% O and 24% Bi). The lowest vibration that adds 0.1 or more is at 40 cm⁻¹ (95% Bi), and adds 0.55. The polar vibrations' mean frequency, weighted by what each adds and taken over inverse squares, is 61 cm⁻¹.", "Optical vibrations at Γ, without the longitudinal shift, run from 38 to 1368 cm⁻¹, and number 177. The lowest one's kinetic energy is 92% Bi, and the highest one's 74% B and 26% O. With the field that a long polar wave brings, the highest frequency in any direction is 1371 cm⁻¹."]}, "run_times": {"this_calculation": ["Our DFT code, HSEsol DFPT Γ-point phonons with their ground state (60 atoms, 8 k-points): 3.5 h on 32 vCPUs (AMD EPYC).", "Our DFT code, r²SCAN DFPT Γ-point phonons with their ground state, 2 runs (60 atoms): 3.8 min (8 k-points) and 5.1 min (12 k-points) on 16 vCPUs.", "Our DFT code, HSEsol single point (60 atoms, 4 k-points): 4.3 min on 16 vCPUs (AMD EPYC).", "Our DFT code, HSEsol DFPT permittivity and Born charges with their ground state (60 atoms, 4 k-points): 17 min on 32 vCPUs (AMD EPYC).", "Our DFT code, r²SCAN DFPT permittivity and Born charges with their ground state (60 atoms, 4 k-points): 2.6 min on 16 vCPUs (AMD EPYC).", "Our DFT code, r²SCAN DFPT permittivity and Born charges with their ground state (60 atoms, 12 k-points, further k-points of its own for the field's response): 88 s on 16 vCPUs (AMD EPYC).", "Together these used 126 vCPU-hours."]}}